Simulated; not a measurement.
{"formula": "Ba2Pt3AuIn4", "space_group": "P-4m2", "property": "plasma frequency and Fermi velocity", "method": {"name": "r²SCAN", "program": "The DFT code and BoltzTraP2 26.3.1", "known_error": "In our tests on 28 metals, its plasma frequencies missed the measured ones by 13% in the median and were mostly too high, most of all in the magnets Fe and FeSn, at 1.7 and 2.6 times the measured."}, "notes": ["BoltzTraP2 interpolated the bands from 1365 irreducible k-points. The sums over the Fermi surface are at 300 K, without spin–orbit coupling. The plasma frequency is Drude's, unscreened. All electrons are taken to have one mean free path λ, which isn't calculated. Correlations that make electrons heavier are left out."], "structure": {"cell": {"a": 4.902, "c": 10.421}, "sites": [["Ba", "2g", 0, 0.5, 0.2389], ["Pt", "1a", 0, 0, 0], ["Pt", "2g", 0, 0.5, 0.6203], ["Au", "1b", 0.5, 0.5, 0], ["In", "1c", 0.5, 0.5, 0.5], ["In", "1d", 0, 0, 0.5], ["In", "2g", 0, 0.5, 0.8778]], "relaxed_in": "r²SCAN", "starting_structure": "a calculated one from the Alexandria database"}, "values": {"plasma_frequency_eV": 3.97, "rms_fermi_velocity_1e5_m_per_s": 5.51, "resistivity_times_mean_free_path_1e-16_ohm_m2": 18.5, "lowest_plasma_frequency_eV": 3.06, "highest_plasma_frequency_eV": 4.35, "resistivity_times_mean_free_path_along_best_axis_1e-16_ohm_m2": 15.0, "resistivity_times_mean_free_path_along_worst_axis_1e-16_ohm_m2": 34.3}, "ground_state": {"method": "r²SCAN", "program": "dft", "energy_above_hull_meV_per_atom": 23, "magnetic_order": "none"}, "notes_on_the_results": {"notes": ["The plasma frequency is 4.35 eV in the ab plane and 3.06 along c, with a root mean square of 3.97. On their own k-mesh, these sums have 0.50 states per eV and atom at the Fermi level.", "The resistivity times λ is 15.0 × 10⁻¹⁶ Ω m² in the ab plane and 34.3 along c, with a harmonic mean of 18.5."]}, "run_times": {"this_property": ["r²SCAN single point with band energies (10 atoms, 192 k-points, bands at 40 k-points): 36 s on 4 vCPUs (AMD EPYC).", "r²SCAN single point with band energies, 9 runs (10 atoms, 192 k-points): from 18 s (bands at 216 k-points) to 49 s (bands at 683 k-points) on 16 vCPUs, summing to 5.6 min.", "BoltzTraP2, band interpolation and Boltzmann transport, 5 runs (10 atoms, 8 bands): from 4 s (40 irreducible k-points) to 13 s (1,365 irreducible k-points) on 4 vCPUs (AMD EPYC), summing to 32 s.", "Together these used 94 vCPU-minutes."]}}